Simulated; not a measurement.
{"formula": "Fe4(PO4)3", "space_group": "Cc", "property": "electric field gradients and quadrupole couplings", "method": {"name": "r²SCAN+U (U = 2.5 eV on Fe)", "program": "dft", "known_error": "In our tests on 74 crystals, none a known magnet or with a U, 83 quadrupole couplings lay typically 10% from the measured ones, but small ones can be far off, and in four salts with nearly degenerate d orbitals Fe's Mössbauer splittings were mostly 1.6 to 3 times too large."}, "notes": ["The gradients are for atoms at rest. Vzz is the tensor's principal value of largest size. A coupling is the size of eQVzz/h, for the isotope's tabulated quadrupole moment Q (Stone, IAEA, INDC(NDS)-0833, 2021). A site's number counts its element's sites in the structure's order.", "The gradients are those of the magnetic state, whose order, uneven filling of the orbitals or slight distortion can give a site a gradient or an asymmetry that the structure's symmetry forbids. Where it makes a site's atoms differ, the largest is given. An NQR line leaves out the hyperfine field of that order, which would split it.", "The remaining notes are on the crystal's structure and ground state.", "In our tests on oxides, the gap in r²SCAN with a U missed measured ones by 0.5 eV on average, and was about as often too wide as too narrow.", "r²SCAN+U can choose the wrong magnetic order, or give one to a crystal that really has none."], "caution": "Some of these results are doubtful; see the notes after them.", "values": {"sites": {"Fe1": {"Vzz_1e21_V_per_m2": 3.92, "asymmetry": 0.51}, "Fe2": {"Vzz_1e21_V_per_m2": 17.0, "asymmetry": 0.38}, "Fe3": {"Vzz_1e21_V_per_m2": 16.0, "asymmetry": 0.53}, "Fe4": {"Vzz_1e21_V_per_m2": -4.6, "asymmetry": 0.39}, "P1": {"Vzz_1e21_V_per_m2": 2.47, "asymmetry": 0.74}, "P2": {"Vzz_1e21_V_per_m2": -2.51, "asymmetry": 0.89}, "P3": {"Vzz_1e21_V_per_m2": 0.93, "asymmetry": 0.79}, "O1": {"Vzz_1e21_V_per_m2": 9.15, "asymmetry": 0.59, "Vzz_axis": "towards a neighbouring P", "isotope": "17O", "quadrupole_coupling_size_MHz": 5.66, "highest_NQR_line_MHz": 1.6}, "O2": {"Vzz_1e21_V_per_m2": 8.06, "asymmetry": 0.76, "Vzz_axis": "towards a neighbouring P", "isotope": "17O", "quadrupole_coupling_size_MHz": 4.99, "highest_NQR_line_MHz": 1.37}, "O3": {"Vzz_1e21_V_per_m2": 9.38, "asymmetry": 0.41, "Vzz_axis": "towards a neighbouring P", "isotope": "17O", "quadrupole_coupling_size_MHz": 5.8, "highest_NQR_line_MHz": 1.69}, "O4": {"Vzz_1e21_V_per_m2": 9.47, "asymmetry": 0.6, "Vzz_axis": "towards a neighbouring P", "isotope": "17O", "quadrupole_coupling_size_MHz": 5.86, "highest_NQR_line_MHz": 1.66}, "O5": {"Vzz_1e21_V_per_m2": 9.48, "asymmetry": 0.1, "Vzz_axis": "towards a neighbouring P", "isotope": "17O", "quadrupole_coupling_size_MHz": 5.87, "highest_NQR_line_MHz": 1.76}, "O6": {"Vzz_1e21_V_per_m2": 9.48, "asymmetry": 0.68, "Vzz_axis": "towards a neighbouring P", "isotope": "17O", "quadrupole_coupling_size_MHz": 5.87, "highest_NQR_line_MHz": 1.64}, "O7": {"Vzz_1e21_V_per_m2": 9.95, "asymmetry": 0.46, "Vzz_axis": "towards a neighbouring P", "isotope": "17O", "quadrupole_coupling_size_MHz": 6.16, "highest_NQR_line_MHz": 1.78}, "O8": {"Vzz_1e21_V_per_m2": 10.1, "asymmetry": 0.13, "Vzz_axis": "towards a neighbouring P", "isotope": "17O", "quadrupole_coupling_size_MHz": 6.26, "highest_NQR_line_MHz": 1.87}, "O9": {"Vzz_1e21_V_per_m2": 9.42, "asymmetry": 0.73, "Vzz_axis": "towards a neighbouring P", "isotope": "17O", "quadrupole_coupling_size_MHz": 5.83, "highest_NQR_line_MHz": 1.61}, "O10": {"Vzz_1e21_V_per_m2": 9.31, "asymmetry": 0.5, "Vzz_axis": "towards a neighbouring P", "isotope": "17O", "quadrupole_coupling_size_MHz": 5.76, "highest_NQR_line_MHz": 1.66}, "O11": {"Vzz_1e21_V_per_m2": 8.01, "asymmetry": 0.71, "Vzz_axis": "towards a neighbouring P", "isotope": "17O", "quadrupole_coupling_size_MHz": 4.96, "highest_NQR_line_MHz": 1.38}, "O12": {"Vzz_1e21_V_per_m2": 9.14, "asymmetry": 0.64, "Vzz_axis": "towards a neighbouring P", "isotope": "17O", "quadrupole_coupling_size_MHz": 5.66, "highest_NQR_line_MHz": 1.59}}}, "structure": {"cell": {"a": 12.088, "b": 12.665, "c": 6.497, "beta": 115.03}, "sites": [["Fe", "4a", 0, 0.0037, 0], ["Fe", "4a", 0.0038, 0.2553, 0.0102], ["Fe", "4a", 0.2171, 0.3543, 0.8828], ["Fe", "4a", 0.2919, 0.154, 0.6472], ["P", "4a", 0.0076, 0.2101, 0.513], ["P", "4a", 0.2447, 0.3811, 0.3954], ["P", "4a", 0.2676, 0.1078, 0.135], ["O", "4a", 0.0491, 0.2756, 0.7284], ["O", "4a", 0.1074, 0.1303, 0.5141], ["O", "4a", 0.1293, 0.1074, 0.0755], ["O", "4a", 0.1655, 0.3357, 0.1585], ["O", "4a", 0.21, 0.4916, 0.4278], ["O", "4a", 0.2341, 0.3072, 0.5765], ["O", "4a", 0.2877, 0.1741, 0.9546], ["O", "4a", 0.3143, 0.0045, 0.6451], ["O", "4a", 0.3351, 0.161, 0.3703], ["O", "4a", 0.3821, 0.3792, 0.4329], ["O", "4a", 0.409, 0.3716, 1.0014], ["O", "4a", 0.4642, 0.2193, 0.8009]], "relaxed_in": "r²SCAN+U (U = 2.5 eV on Fe)", "starting_structure": "a calculated one from the Materials Project"}, "ground_state": {"method": "r²SCAN+U", "program": "dft", "energy_above_hull_meV_per_atom": 16, "magnetic_order": "antiferromagnetic"}, "notes_on_the_results": {"notes": ["By Löwdin's projections, O6's p orbital along the axis of Vzz holds 1.58 electrons, and the two across it 1.80 each on average; O7's p orbital along the axis of Vzz holds 1.58 electrons, and the two across it 1.80 each on average; O8's p orbital along the axis of Vzz holds 1.57 electrons, and the two across it 1.79 each on average. These counts move charge from anions to cations, so they compare only between sites with like neighbours, and to about 0.03 electron. In our tests such counts followed large changes of a gradient, but not always those of about 10%.", "Where the asymmetry is near 1, Vzz's sign and axis say little.", "The remaining notes are on the crystal's structure and ground state.", "The electrons with a U may settle in several states, and this is the lowest that a search found in this cell."]}, "run_times": {"this_property": ["r²SCAN+U single point with electric field gradients (76 atoms, 48 k-points, spin-polarised): 19 min on 16 vCPUs (AMD EPYC).", "r²SCAN+U single point (76 atoms, 48 k-points, spin-polarised): 24 min on 16 vCPUs (AMD EPYC).", "Together these used 11 vCPU-hours."]}}